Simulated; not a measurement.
{"formula": "NbCoRuAl", "space_group": "F-43m", "property": "magnetic moments under pressure", "method": {"name": "r²SCAN, from cells of slightly less and more volume with the shape and atoms relaxed, at 0 K", "program": "dft", "known_error": "In our tests of r²SCAN on three strongly magnetic metals, the net moment's fall with pressure was within 12% of the measured one in two of them, but three times too small in YFe₂, and in 29 crystals whose d ln m/d ln V was 1 or more, another meta-GGA found no magnetic order in half, and typically differed by a factor of two in the rest."}, "notes": ["The remaining notes are on the crystal's structure and ground state.", "r²SCAN puts the magnetic metals Cr, Fe and Co too low in energy beside many of their compounds, so one that has been made can seem unstable, most of all where that element is among its competing phases.", "r²SCAN can give a metal moments that are too large, or that the real one lacks, and can choose the wrong order."], "values": {"log_moment_slope_with_log_volume": 1.41, "hydrostatic_bulk_modulus_GPa": 214}, "structure": {"cell": {"a": 6.071}, "sites": [["Nb", "4a", 0, 0, 0], ["Co", "4c", 0.25, 0.25, 0.25], ["Ru", "4d", 0.75, 0.75, 0.75], ["Al", "4b", 0.5, 0.5, 0.5]], "relaxed_in": "r²SCAN", "starting_structure": "a calculated one from the Open Quantum Materials Database"}, "ground_state": {"method": "r²SCAN", "program": "dft", "energy_above_hull_meV_per_atom": 64, "magnetic_order": "antiferromagnetic"}, "notes_on_the_results": {"notes": ["With 2% less and more volume (steps of 0.02 in ln V), and the shape and atoms relaxed, in the same magnetic order, the pressure changes by +4.46 and −4.09 GPa, which is a bulk modulus of 214 GPa.", "The integral of the spin density's size, which is 0.46 μB per atom, changes by −2.80% when squeezed and by +2.83% when stretched, so d ln m/d ln V is 1.41."]}, "run_times": {"this_property": ["r²SCAN relaxation in a fixed cell, 5 runs (8 atoms, 768 k-points, spin-polarised, 1 step): 7 to 15 s each on 16 vCPUs, summing to 53 s."]}}